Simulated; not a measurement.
{"formula": "SrCoO3", "space_group": "C222_1", "property": "effective masses", "method": {"name": "r²SCAN+U without spin–orbit coupling or phonons, as the bare bands' conductivity masses, averaged over each edge's carriers at 300 K", "program": "The DFT code and BoltzTraP2 26.3.1"}, "notes": ["A carrier's mass is the harmonic mean over directions.", "The distance to the next band is the least at one k-point, among the states within 0.1 eV of the edge.", "The moments are held in their order, which a real crystal may have lost at 300 K. Another order, even of nearly the same energy, can halve or double a heavy mass.", "Values are capped at 50 mₑ. A heavier mass is only rough, and the interpolation's noise can make it far too light.", "These masses can depend strongly on the U, and with the same U two codes differed by a quarter in one of our tests. Real carriers in such a crystal may hop as small polarons, which are left out.", "Coordinates of k are in the reciprocal axes of the conventional cell.", "The remaining notes are on the crystal's structure and ground state.", "In our tests on oxides, the gap in r²SCAN with a U missed measured ones by 0.5 eV on average, and was about as often too wide as too narrow.", "r²SCAN+U can choose the wrong magnetic order, or give one to a crystal that really has none."], "caution": "Some of these results are doubtful; see the notes after them.", "structure": {"cell": {"a": 5.452, "b": 9.316, "c": 8.989}, "sites": [["Sr", "4a", 0.0226, 0, 0], ["Sr", "4b", 0, 0.3355, 0.25], ["Co", "8c", 0.0158, 0.3342, 0.8874], ["O", "4a", 0.5527, 0, 0], ["O", "4b", 0, 0.8161, 0.25], ["O", "8c", 0.1917, 0.2461, 0.4836], ["O", "8c", 0.2251, 0.4085, 0.7372]], "relaxed_in": "r²SCAN+U (U = 2.3 eV on Co)", "starting_structure": "a calculated one from the Open Quantum Materials Database"}, "values": {"electron_mass_mₑ": 2.8, "electron_masses_by_direction_mₑ": {"along b": 2.0, "along a": 2.2, "along c": 8.4}, "electron_density_of_states_mass_mₑ": 3.8, "effective_density_of_conduction_states_at_300_K_per_cm3": 1.9e+20, "conduction_bottom_at": "near k = (0.65, 0.02, 0.01)", "distance_to_the_next_conduction_band_of_its_spin_eV": 0.25, "hole_mass_mₑ": 12, "hole_masses_by_direction_mₑ": {"along a": 8.4, "along b": 9.7, "along c": "over 50"}, "hole_density_of_states_mass_mₑ": 20, "effective_density_of_valence_states_at_300_K_per_cm3": 2.2e+21, "valence_top_at": "near k = (0.31, 0.33, 0.21)", "distance_to_the_next_valence_band_of_its_spin_eV": 0.01}, "ground_state": {"method": "r²SCAN+U", "program": "dft", "energy_above_hull_meV_per_atom": 39, "magnetic_order": "antiferromagnetic"}, "notes_on_the_results": {"notes": ["Holes, whose edge lies at a point near k = (0.31, 0.33, 0.21): 8.38 mₑ along a, 9.69 along b and 51 along c, with a harmonic mean of 12.4. Their density-of-states mass, with all bands and valleys, is 19.6 mₑ. At the edge's own wavevector, the next band of its spin lies 0.12 eV lower. Among the states within 0.1 eV of the edge, that vertical distance falls to about 0.01 eV.", "HSE06 puts the valence top at Γ, so the holes' masses may differ from these.", "The gap of these bands, 1.15 eV, is well under HSE06's, 2.23, but HSE06 can overstate the gaps of such compounds, so either may be the nearer.", "The remaining notes are on the crystal's structure and ground state.", "Another structure of this formula, one built by analogy with a form of BaSr₃Co₄O₁₂, in space group Pnma, lies 36 meV per atom below the crystal."], "on_the_method": {"known_error": "We have no test on magnets or on bands as narrow as its holes', whose masses depend strongly on the functional and the U, and whose real carriers often hop as small polarons."}}, "run_times": {"this_property": ["r²SCAN+U single point with band energies, 6 runs (20 atoms, 180 k-points, spin-polarised): from 28 s (bands at 2 k-points) to 2.3 min (bands at 320 k-points) on 16 vCPUs, summing to 8.2 min.", "BoltzTraP2, band interpolation and Boltzmann transport (20 atoms, 24 bands, 463 irreducible k-points): 12 s on 4 vCPUs (Intel Xeon).", "Together these used 2.2 vCPU-hours."]}}